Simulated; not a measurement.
{"formula": "Rb2PdS2", "space_group": "Immm", "property": "effective masses", "method": {"name": "r²SCAN+rVV10 without spin–orbit coupling or phonons, as the bare bands' conductivity masses, averaged over each edge's carriers at 300 K", "program": "The DFT code and BoltzTraP2 26.3.1"}, "notes": ["A carrier's mass is the harmonic mean over directions.", "The distance to the next band is the least at one k-point, among the states within 0.1 eV of the edge.", "Coordinates of k are in the reciprocal axes of the conventional cell.", "The remaining notes are on the crystal's structure and ground state.", "The gap in r²SCAN+rVV10 is typically 20 to 30% too narrow, by our tests."], "caution": "Some of these results are doubtful; see the notes after them.", "structure": {"cell": {"a": 3.636, "b": 7.295, "c": 9.745}, "sites": [["Rb", "4i", 0, 0, 0.3094], ["Pd", "2b", 0, 0.5, 0.5], ["S", "4g", 0, 0.2112, 0]], "relaxed_in": "r²SCAN+rVV10", "starting_structure": "a calculated one, made by putting other elements into a structure from the Materials Project or the Crystallography Open Database and relaxing it with the learned potential PET-OMat"}, "values": {"electron_mass_mₑ": 0.95, "electron_masses_by_direction_mₑ": {"along a": 0.51, "along b": 0.91, "along c": 13}, "electron_density_of_states_mass_mₑ": 3.4, "effective_density_of_conduction_states_at_300_K_per_cm3": 1.6e+20, "conduction_bottom_at": "near k = (0.26, 0.5, 0)", "distance_to_the_next_conduction_band_eV": 2.48, "hole_mass_mₑ": 1.5, "hole_masses_by_direction_mₑ": {"along a": 0.74, "along b": 1.7, "along c": 15}, "hole_density_of_states_mass_mₑ": 3.7, "effective_density_of_valence_states_at_300_K_per_cm3": 1.8e+20, "valence_top_at": "Γ", "distance_to_the_next_valence_band_eV": 0.5}, "ground_state": {"method": "r²SCAN+rVV10", "program": "dft", "energy_above_hull_meV_per_atom": 0, "magnetic_order": "none"}, "notes_on_the_results": {"notes": ["HSE06 puts the valence top near k = (0.48, 0, 0.12), so the holes' masses may differ from these.", "The gap of these bands, 1.32 eV, is well under HSE06's with spin–orbit coupling, 2.28, so their edges may be other states than the real ones, or have other shapes.", "The remaining notes are on the crystal's structure and ground state.", "Learned potentials relaxed some other structures of this formula and put them higher, and DFT didn't calculate them, so one may still be lower."], "on_the_method": {"known_error": "These bands' gap is far from HSE06's, which our tests don't cover, and a light band's mass can then be off by a factor of two or more."}}, "run_times": {"this_property": ["r²SCAN+rVV10 single point with band energies, 3 runs (5 atoms, 80 k-points): from 6 s (bands at 1 k-point) to 10 s (bands at 113 k-points) on 4 vCPUs (AMD EPYC), summing to 25 s.", "r²SCAN+rVV10 single point with band energies, 4 runs (5 atoms, 80 k-points): from 7 s (bands at 284 k-points) to 8 s (bands at 320 k-points) on 16 vCPUs (AMD EPYC), summing to 29 s.", "BoltzTraP2, band interpolation and Boltzmann transport (5 atoms, 2 bands, 698 irreducible k-points): 41 s on 4 vCPUs (AMD EPYC).", "Together these used 12 vCPU-minutes."]}}